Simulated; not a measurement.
{"formula": "La2PdTe3", "space_group": "Pnma", "property": "band gap", "method": {"name": "HSE06, without phonons or spin–orbit coupling, but for the values that name the coupling", "program": "dft", "known_error": "In our tests on nine compounds of Pd, Pt or Ir without moments, none an oxide, fluoride or chloride, HSE06 missed the measured gap by 0.3 eV on average, either way."}, "notes": ["HSE06's band edges were sought on its k-mesh, at points where the ground state's bands lie at or near their edges, and where its own levels pointed to a narrower gap. So a place that symmetry doesn't fix is usually taken from those bands, and is only rough.", "The change that spin–orbit coupling makes to the gap is from HSE06 made self-consistent with it.", "Coordinates of k are in the reciprocal axes of the conventional cell."], "caution": "The crystal's structure or ground state is in some doubt; see the notes after the results.", "values": {"band_gap_eV": 0.67, "gap_type": "direct", "valence_top_at": "near k = (0, 0, 0.3)", "conduction_bottom_at": "near k = (0, 0, 0.3)", "least_direct_gap_eV": 0.67, "band_gap_with_spin_orbit_eV": 0.59, "gap_type_with_spin_orbit": "indirect", "least_direct_gap_with_spin_orbit_eV": 0.62}, "structure": {"cell": {"a": 12.675, "b": 4.507, "c": 12.312}, "sites": [["La", "4c", 0.031, 0.25, 0.1867], ["La", "4c", 0.2002, 0.25, 0.4903], ["Pd", "4c", 0.2866, 0.25, 0.7531], ["Te", "4c", 0.1171, 0.25, 0.9355], ["Te", "4c", 0.2975, 0.25, 0.1841], ["Te", "4c", 0.4575, 0.25, 0.8785]], "relaxed_in": "r²SCAN+rVV10", "starting_structure": "a calculated one from the Alexandria database"}, "ground_state": {"method": "r²SCAN+rVV10", "program": "dft", "energy_above_hull_meV_per_atom": 0, "band_gap_eV": 0.45, "band_gap_with_spin_orbit_eV": 0.39, "magnetic_order": "none"}, "notes_on_the_results": {"notes": ["The valence bands are as high at Γ, to within 0.01 eV.", "The coupling changes the ground state's gap by at most a third, and on average narrows its direct gaps by under a third of the least one, so the bands are taken not to be inverted by it.", "The remaining notes are on the crystal's structure and ground state.", "The ground state's band edges weren't searched for again with spin–orbit coupling, so its gap with that may be too wide."]}, "run_times": {"this_property": ["HSE06 single point with band energies, 2 runs (24 atoms, bands at 3 k-points): 56 s (12 k-points) and 80 s (24 k-points) on 32 vCPUs (Intel Xeon).", "HSE06 single point, 2 runs (24 atoms): 53 s (12 k-points) and 66 s (24 k-points) on 32 vCPUs (Intel Xeon).", "HSE06+SOC single point with band energies (24 atoms, 24 k-points, bands at 1 k-point): 9.7 min on 32 vCPUs (Intel Xeon).", "Together these used 7.4 vCPU-hours."]}}